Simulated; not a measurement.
{"formula": "Hf2Co4Ga3", "space_group": "C2/m", "property": "magnetic moments under pressure", "method": {"name": "r²SCAN, from cells of slightly less and more volume with the shape and atoms relaxed, at 0 K", "program": "dft", "known_error": "In our tests of r²SCAN on three strongly magnetic metals, the net moment's fall with pressure was within 12% of the measured one in two of them, but three times too small in YFe₂, and in 29 crystals whose d ln m/d ln V was 1 or more, another meta-GGA found no magnetic order in half, and typically differed by a factor of two in the rest."}, "notes": ["The values leave out spin–orbit coupling.", "The remaining notes are on the crystal's structure and ground state.", "r²SCAN puts the magnetic metals Cr, Fe and Co too low in energy beside many of their compounds, so one that has been made can seem unstable, most of all where that element is among its competing phases.", "r²SCAN can give a metal moments that are too large, or that the real one lacks, and can choose the wrong order."], "caution": "The crystal's structure or ground state is in some doubt; see the notes after the results.", "structure": {"cell": {"a": 7.471, "b": 4.323, "c": 7.862, "beta": 96.63}, "sites": [["Hf", "4i", 0.3605, 0, 0.2225], ["Co", "4i", 0.0418, 0, 0.3423], ["Co", "4i", 0.3202, 0, 0.8948], ["Ga", "2a", 0, 0, 0], ["Ga", "4i", 0.2833, 0, 0.588]], "relaxed_in": "r²SCAN", "starting_structure": "a calculated one from the Alexandria database"}, "values": {"log_moment_slope_with_log_volume": 1.59, "hydrostatic_bulk_modulus_GPa": 148}, "ground_state": {"method": "r²SCAN", "program": "dft", "energy_above_hull_meV_per_atom": 68, "magnetic_order": "antiferromagnetic", "kind_of_order_is_decided_in_this_method": false}, "notes_on_the_results": {"notes": ["With 2% less and more volume (steps of 0.02 in ln V), and the shape and atoms relaxed, in the same magnetic order, the pressure changes by +3.10 and −2.82 GPa, which is a bulk modulus of 148 GPa. Each 1% of volume changes a by 0.35%, b by 0.31% and c by 0.35%, and the angles too.", "The integral of the spin density's size, which is 0.65 μB per atom, changes by −3.22% when squeezed and by +3.14% when stretched, so d ln m/d ln V is 1.59.", "The remaining notes are on the crystal's structure and ground state.", "The magnetic order is undecided, since the lowest states are too close to rank with confidence."]}, "run_times": {"this_property": ["r²SCAN relaxation in a fixed cell, 7 runs (18 atoms, 384 k-points, spin-polarised): from 59 s (3 steps) to 4.3 min (4 steps) on 16 vCPUs, summing to 21 min."]}}